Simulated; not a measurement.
{"formula": "EuSO4", "space_group": "Pnma", "property": "infrared spectrum", "method": {"name": "r²SCAN, from the harmonic vibrations at Γ and the Born charges, with those charges from Berry phases, and with the electronic permittivity in HSE06", "program": "dft", "known_error": "In our tests of r²SCAN on 200 measured infrared and Raman lines of 41 crystals, half of the frequencies were within 1.6% and nine in ten within 7%, soft ones worst, but no intensity was compared with a measurement; none of those tests was on a magnet."}, "notes": ["In our tests HSE06's electronic permittivity was 5% below the measured one in MnO, but 20 and 51% above it in two compounds of Eu.", "By symmetry, the optical modes are 11Ag + 7B1g + 11B2g + 7B3g, seen in Raman spectra alone; 10B1u + 6B2u + 10B3u, seen in infrared spectra alone; and 7Au, seen in neither.", "Only a few kinds of bond are examined in naming a mode's motion, so it may also stretch others.", "The lines are at their harmonic, transverse frequencies, and a negative one is imaginary. Stability away from Γ wasn't calculated. Intensities are areas, averaged over directions and for a mole of the formula as it's written. A relative one has the largest as 100, and is null where symmetry forbids the line. Brackets give the direction of the field that is absorbed. Only the main shares of the kinetic energy are given.", "The remaining notes are on the crystal's structure and ground state.", "r²SCAN can make the volume of a compound of divalent Eu 5% too small.", "Going by its formulas, the lowest mixture of competing phases holds more trivalent Eu than the crystal does. r²SCAN binds that ion too weakly, and so puts the crystal too low against that mixture, by up to about 100 meV per atom.", "r²SCAN puts europium's filled 4f states too high, so the real gap may be much wider than r²SCAN's.", "r²SCAN can choose the wrong magnetic order, or give one to a crystal that really has none."], "caution": "Some of these results are doubtful; see the notes after them.", "structure": {"cell": {"a": 8.35, "b": 5.353, "c": 6.881}, "sites": [["Eu", "4c", 0.184, 0.25, 0.1569], ["S", "4c", 0.0632, 0.25, 0.6842], ["O", "4c", 0.1961, 0.25, 0.5424], ["O", "4c", 0.406, 0.25, 0.9099], ["O", "8d", 0.0783, 0.0248, 0.8107]], "relaxed_in": "r²SCAN", "starting_structure": "a calculated one from the Materials Project"}, "values": {"infrared_active_lines": 26, "strongest_line_cm-1": 1054, "its_intensity_km_per_mol": 895, "total_intensity_km_per_mol": 3437, "highest_polar_longitudinal_frequency_cm-1": 1258, "lines": [{"frequency_cm-1": -18, "symmetry": "B3g", "relative_intensity": null, "raman_active": true, "kinetic_energy": "Eu 72%, O 28%"}, {"frequency_cm-1": 34, "symmetry": "B2u (∥ b)", "relative_intensity": 9, "raman_active": false, "kinetic_energy": "O 66%, Eu 24%", "motion": "stretches Eu–O"}, {"frequency_cm-1": 44, "symmetry": "B1g", "relative_intensity": null, "raman_active": true, "kinetic_energy": "Eu 84%"}, {"frequency_cm-1": 48, "symmetry": "Au", "relative_intensity": null, "raman_active": false, "kinetic_energy": "Eu 93%"}, {"frequency_cm-1": 68, "symmetry": "Ag", "relative_intensity": null, "raman_active": true, "kinetic_energy": "Eu 94%"}, {"frequency_cm-1": 77, "symmetry": "Au", "relative_intensity": null, "raman_active": false, "kinetic_energy": "O 82%, S 18%", "motion": "shifts SO₄ groups"}, {"frequency_cm-1": 81, "symmetry": "B2g", "relative_intensity": null, "raman_active": true, "kinetic_energy": "Eu 90%"}, {"frequency_cm-1": 84, "symmetry": "B3u (∥ a)", "relative_intensity": 0, "raman_active": false, "kinetic_energy": "Eu 76%, O 24%"}, {"frequency_cm-1": 90, "symmetry": "Ag", "relative_intensity": null, "raman_active": true, "kinetic_energy": "Eu 78%, O 19%"}, {"frequency_cm-1": 103, "symmetry": "B1u (∥ c)", "relative_intensity": 2, "raman_active": false, "kinetic_energy": "Eu 84%"}, {"frequency_cm-1": 107, "symmetry": "Ag", "relative_intensity": null, "raman_active": true, "kinetic_energy": "O 68%, Eu 22%"}, {"frequency_cm-1": 111, "symmetry": "B3u (∥ a)", "relative_intensity": 5, "raman_active": false, "kinetic_energy": "O 54%, Eu 34%"}, {"frequency_cm-1": 117, "symmetry": "B1u (∥ c)", "relative_intensity": 8, "raman_active": false, "kinetic_energy": "O 48%, Eu 41%"}, {"frequency_cm-1": 117, "symmetry": "B3g", "relative_intensity": null, "raman_active": true, "kinetic_energy": "O 72%, Eu 27%", "motion": "turns SO₄ groups"}, {"frequency_cm-1": 118, "symmetry": "B1g", "relative_intensity": null, "raman_active": true, "kinetic_energy": "O 95%", "motion": "turns SO₄ groups"}, {"frequency_cm-1": 138, "symmetry": "B2g", "relative_intensity": null, "raman_active": true, "kinetic_energy": "Eu 95%"}, {"frequency_cm-1": 142, "symmetry": "B2u (∥ b)", "relative_intensity": 7, "raman_active": false, "kinetic_energy": "O 79%", "motion": "turns SO₄ groups"}, {"frequency_cm-1": 142, "symmetry": "Au", "relative_intensity": null, "raman_active": false, "kinetic_energy": "O 88%", "motion": "turns SO₄ groups"}, {"frequency_cm-1": 144, "symmetry": "B3u (∥ a)", "relative_intensity": 0, "raman_active": false, "kinetic_energy": "O 67%, S 30%", "motion": "shifts SO₄ groups"}, {"frequency_cm-1": 145, "symmetry": "B3g", "relative_intensity": null, "raman_active": true, "kinetic_energy": "O 80%, S 20%", "motion": "shifts SO₄ groups"}, {"frequency_cm-1": 149, "symmetry": "B1g", "relative_intensity": null, "raman_active": true, "kinetic_energy": "O 70%, S 20%", "motion": "shifts SO₄ groups"}, {"frequency_cm-1": 153, "symmetry": "B2g", "relative_intensity": null, "raman_active": true, "kinetic_energy": "O 83%", "motion": "turns SO₄ groups"}, {"frequency_cm-1": 166, "symmetry": "B1u (∥ c)", "relative_intensity": 6, "raman_active": false, "kinetic_energy": "O 72%, S 15%"}, {"frequency_cm-1": 175, "symmetry": "B2g", "relative_intensity": null, "raman_active": true, "kinetic_energy": "O 64%, S 25%", "motion": "shifts SO₄ groups"}, {"frequency_cm-1": 175, "symmetry": "Ag", "relative_intensity": null, "raman_active": true, "kinetic_energy": "O 69%, S 31%", "motion": "shifts SO₄ groups"}, {"frequency_cm-1": 177, "symmetry": "Au", "relative_intensity": null, "raman_active": false, "kinetic_energy": "O 92%", "motion": "turns SO₄ groups"}, {"frequency_cm-1": 178, "symmetry": "B3g", "relative_intensity": null, "raman_active": true, "kinetic_energy": "O 87%", "motion": "turns SO₄ groups"}, {"frequency_cm-1": 178, "symmetry": "B3u (∥ a)", "relative_intensity": 11, "raman_active": false, "kinetic_energy": "O 64%, Eu 26%", "motion": "stretches Eu–O"}, {"frequency_cm-1": 192, "symmetry": "Ag", "relative_intensity": null, "raman_active": true, "kinetic_energy": "O 74%, S 20%", "motion": "shifts SO₄ groups"}, {"frequency_cm-1": 195, "symmetry": "B2g", "relative_intensity": null, "raman_active": true, "kinetic_energy": "O 76%, S 24%", "motion": "shifts SO₄ groups"}, {"frequency_cm-1": 198, "symmetry": "B1g", "relative_intensity": null, "raman_active": true, "kinetic_energy": "O 88%", "motion": "turns SO₄ groups"}, {"frequency_cm-1": 212, "symmetry": "B2u (∥ b)", "relative_intensity": 0, "raman_active": false, "kinetic_energy": "O 99%", "motion": "turns SO₄ groups"}, {"frequency_cm-1": 217, "symmetry": "B1u (∥ c)", "relative_intensity": 0, "raman_active": false, "kinetic_energy": "O 75%, S 24%", "motion": "shifts SO₄ groups"}, {"frequency_cm-1": 439, "symmetry": "B2g", "relative_intensity": null, "raman_active": true, "kinetic_energy": "O 99%", "motion": "bends SO₄ groups"}, {"frequency_cm-1": 442, "symmetry": "Ag", "relative_intensity": null, "raman_active": true, "kinetic_energy": "O 100%", "motion": "bends SO₄ groups"}, {"frequency_cm-1": 447, "symmetry": "B1u (∥ c)", "relative_intensity": 0, "raman_active": false, "kinetic_energy": "O 100%", "motion": "bends SO₄ groups"}, {"frequency_cm-1": 449, "symmetry": "B1g", "relative_intensity": null, "raman_active": true, "kinetic_energy": "O 100%", "motion": "bends SO₄ groups"}, {"frequency_cm-1": 450, "symmetry": "B3g", "relative_intensity": null, "raman_active": true, "kinetic_energy": "O 100%", "motion": "bends SO₄ groups"}, {"frequency_cm-1": 457, "symmetry": "B2u (∥ b)", "relative_intensity": 0, "raman_active": false, "kinetic_energy": "O 100%", "motion": "bends SO₄ groups"}, {"frequency_cm-1": 467, "symmetry": "B3u (∥ a)", "relative_intensity": 0, "raman_active": false, "kinetic_energy": "O 100%", "motion": "bends SO₄ groups"}, {"frequency_cm-1": 467, "symmetry": "Au", "relative_intensity": null, "raman_active": false, "kinetic_energy": "O 100%", "motion": "bends SO₄ groups"}, {"frequency_cm-1": 585, "symmetry": "Au", "relative_intensity": null, "raman_active": false, "kinetic_energy": "O 75%, S 25%", "motion": "bends SO₄ groups"}, {"frequency_cm-1": 588, "symmetry": "B2u (∥ b)", "relative_intensity": 13, "raman_active": false, "kinetic_energy": "O 75%, S 25%", "motion": "bends SO₄ groups"}, {"frequency_cm-1": 595, "symmetry": "B1u (∥ c)", "relative_intensity": 11, "raman_active": false, "kinetic_energy": "O 76%, S 24%", "motion": "bends SO₄ groups"}, {"frequency_cm-1": 599, "symmetry": "B3u (∥ a)", "relative_intensity": 0, "raman_active": false, "kinetic_energy": "O 75%, S 25%", "motion": "bends SO₄ groups"}, {"frequency_cm-1": 603, "symmetry": "Ag", "relative_intensity": null, "raman_active": true, "kinetic_energy": "O 78%, S 22%", "motion": "bends SO₄ groups"}, {"frequency_cm-1": 606, "symmetry": "B3g", "relative_intensity": null, "raman_active": true, "kinetic_energy": "O 78%, S 22%", "motion": "bends SO₄ groups"}, {"frequency_cm-1": 607, "symmetry": "B1g", "relative_intensity": null, "raman_active": true, "kinetic_energy": "O 78%, S 22%", "motion": "bends SO₄ groups"}, {"frequency_cm-1": 612, "symmetry": "B2g", "relative_intensity": null, "raman_active": true, "kinetic_energy": "O 80%, S 20%", "motion": "bends SO₄ groups"}, {"frequency_cm-1": 623, "symmetry": "B3u (∥ a)", "relative_intensity": 15, "raman_active": false, "kinetic_energy": "O 75%, S 25%", "motion": "bends SO₄ groups"}, {"frequency_cm-1": 626, "symmetry": "Ag", "relative_intensity": null, "raman_active": true, "kinetic_energy": "O 76%, S 24%", "motion": "bends SO₄ groups"}, {"frequency_cm-1": 643, "symmetry": "B2g", "relative_intensity": null, "raman_active": true, "kinetic_energy": "O 80%, S 20%", "motion": "bends SO₄ groups"}, {"frequency_cm-1": 643, "symmetry": "B1u (∥ c)", "relative_intensity": 0, "raman_active": false, "kinetic_energy": "O 82%, S 17%", "motion": "bends SO₄ groups"}, {"frequency_cm-1": 980, "symmetry": "B3u (∥ a)", "relative_intensity": 0, "raman_active": false, "kinetic_energy": "O 98%", "motion": "stretches S–O symmetrically"}, {"frequency_cm-1": 984, "symmetry": "B1u (∥ c)", "relative_intensity": 3, "raman_active": false, "kinetic_energy": "O 97%", "motion": "stretches S–O symmetrically"}, {"frequency_cm-1": 985, "symmetry": "B2g", "relative_intensity": null, "raman_active": true, "kinetic_energy": "O 98%", "motion": "stretches S–O symmetrically"}, {"frequency_cm-1": 990, "symmetry": "Ag", "relative_intensity": null, "raman_active": true, "kinetic_energy": "O 99%", "motion": "stretches S–O symmetrically"}, {"frequency_cm-1": 1054, "symmetry": "B2u (∥ b)", "relative_intensity": 100, "raman_active": false, "kinetic_energy": "O 55%, S 45%", "motion": "stretches S–O antisymmetrically"}, {"frequency_cm-1": 1056, "symmetry": "Au", "relative_intensity": null, "raman_active": false, "kinetic_energy": "O 56%, S 44%", "motion": "stretches S–O antisymmetrically"}, {"frequency_cm-1": 1075, "symmetry": "B1g", "relative_intensity": null, "raman_active": true, "kinetic_energy": "O 55%, S 45%", "motion": "stretches S–O antisymmetrically"}, {"frequency_cm-1": 1082, "symmetry": "B3g", "relative_intensity": null, "raman_active": true, "kinetic_energy": "O 55%, S 45%", "motion": "stretches S–O antisymmetrically"}, {"frequency_cm-1": 1099, "symmetry": "B1u (∥ c)", "relative_intensity": 91, "raman_active": false, "kinetic_energy": "O 57%, S 43%", "motion": "stretches S–O antisymmetrically"}, {"frequency_cm-1": 1101, "symmetry": "Ag", "relative_intensity": null, "raman_active": true, "kinetic_energy": "O 56%, S 44%", "motion": "stretches S–O antisymmetrically"}, {"frequency_cm-1": 1119, "symmetry": "B3u (∥ a)", "relative_intensity": 1, "raman_active": false, "kinetic_energy": "O 58%, S 42%", "motion": "stretches S–O antisymmetrically"}, {"frequency_cm-1": 1144, "symmetry": "B2g", "relative_intensity": null, "raman_active": true, "kinetic_energy": "O 56%, S 44%", "motion": "stretches S–O antisymmetrically"}, {"frequency_cm-1": 1156, "symmetry": "Ag", "relative_intensity": null, "raman_active": true, "kinetic_energy": "O 58%, S 42%", "motion": "stretches S–O antisymmetrically"}, {"frequency_cm-1": 1173, "symmetry": "B3u (∥ a)", "relative_intensity": 96, "raman_active": false, "kinetic_energy": "O 58%, S 42%", "motion": "stretches S–O antisymmetrically"}, {"frequency_cm-1": 1181, "symmetry": "B2g", "relative_intensity": null, "raman_active": true, "kinetic_energy": "O 57%, S 43%", "motion": "stretches S–O antisymmetrically"}, {"frequency_cm-1": 1236, "symmetry": "B1u (∥ c)", "relative_intensity": 3, "raman_active": false, "kinetic_energy": "O 56%, S 44%", "motion": "stretches S–O antisymmetrically"}]}, "ground_state": {"method": "r²SCAN", "program": "dft", "energy_above_hull_meV_per_atom": 0, "magnetic_order": "ferromagnetic", "kind_of_order_is_decided_in_this_method": false}, "notes_on_the_results": {"notes": ["The second strongest line, at 1173 cm⁻¹, is 96% as strong as the strongest, so a small error could make them change places.", "The Born charges, as means over directions and each element's atoms, are 2.75 for Eu, 3.63 for S and −1.59 for O. A line's dipole needn't follow from the mean Born charges, since their principal values run from −2.56 to −1.02 for O.", "The polar mode at 34 cm⁻¹ is so soft that a small error in the forces would move it far.", "The lowest vibration at Γ, at 18i cm⁻¹, is too near zero to tell whether the crystal would distort.", "The remaining notes are on the crystal's structure and ground state.", "The magnetic order is undecided, since the lowest states are too close to rank with confidence.", "The gap depends on the order: in r²SCAN and on the same k-points, another state, with a net moment of 3.5 μB per formula unit, has a gap that is 0.09 eV wider."]}, "run_times": {"this_property": ["r²SCAN finite-difference Γ-point phonons with their ground state (24 atoms, 48 k-points, spin-polarised): 5.5 min on 16 vCPUs (AMD EPYC).", "r²SCAN single point with Berry-phase polarisation, 23 runs (24 atoms, 120 k-points, spin-polarised): 18 to 60 s each on 16 vCPUs (AMD EPYC), summing to 17 min.", "HSE06 single point (24 atoms, 16 k-points, spin-polarised): 44 s on 16 vCPUs (AMD EPYC).", "HSE06 DFPT permittivity and Born charges with their ground state (24 atoms, 16 k-points, further k-points of its own for the field's response, spin-polarised): 5.2 min on 32 vCPUs (AMD EPYC).", "Together these used 9.0 vCPU-hours."]}}